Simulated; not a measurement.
{"series": "surface segregation, as the crystal changes (dopant: As; its sublattice: anion sites; face: (001)-2×2; cover: H)", "what_changes": "the crystal", "about": "These values are gathered from the members' own records, and the series may have further members that aren't given here. A pair of members is compared in the methods that have both. The methods disagree on it if two put it in opposite orders, each by more than any stated margin, and it's otherwise too close to tell if one is within that margin. Signs are counted likewise. A percentage is null where the mean size is within the margin. Agreement between methods doesn't show that they're right.", "quantities": [{"quantity": "the segregation energy from a deep layer to the lowest site in the outermost layer of the atoms that it replaces, with any cover left in place, in eV", "methods_and_checks": ["Plane-wave PAW DFT on slabs in the DFT code, with no zero-point terms. The structures were relaxed with r²SCAN+rVV10, and any other method is a single point on those. This sort of step missed our check against measurements. Against 6 measured segregation enthalpies on Si(001) and Ge(001), r²SCAN+rVV10 was off by 0.29 eV on average (53% of their mean size), and too low in 4. On the same structures the error was 0.30 eV (53%) in HSE06-D3(BJ), 0.26 eV (47%) in rev-vdW-DF2, 0.28 eV (51%) in RPBE. Of 9 differences over 0.3 eV between those cases, r²SCAN+rVV10 had the right sign in 8, and was off by 0.39 eV (72%) on average. The references are all one laboratory's, from growth that may not have reached equilibrium, and no compound was checked. RPBE has no dispersion term, so can put a state that dispersion binds, as it does a large adsorbed molecule, far too high. The methods' agreement is therefore also counted without it. "], "members": [{"member": "GaP", "r²SCAN+rVV10": -0.27, "HSE06-D3(BJ)": -0.25, "rev-vdW-DF2": -0.31, "RPBE": -0.31, "ωB97M-V": -0.26}, {"member": "InP", "r²SCAN+rVV10": -0.18, "HSE06-D3(BJ)": -0.17, "rev-vdW-DF2": -0.21, "RPBE": -0.21, "ωB97M-V": -0.18}], "agreement": {"margin": 0.03, "all methods but RPBE": {"on_each_member's_sign": {"agree": 2, "disagree": 0}, "on_each_pair's_order": {"agree": 1, "disagree": 0}}, "all methods": {"on_each_member's_sign": {"agree": 2, "disagree": 0}, "on_each_pair's_order": {"agree": 1, "disagree": 0}}, "HSE06-D3(BJ) against r²SCAN+rVV10": {"on_each_member's_sign": {"agree": 2, "disagree": 0}, "on_each_pair's_order": {"agree": 1, "disagree": 0}, "mean_difference": 0.015, "mean_absolute_difference_as_percent_of_the_mean_size": 6.7, "mean_absolute_difference_in_changes_between_members_as_percent_of_their_mean_size": 11.1}, "rev-vdW-DF2 against r²SCAN+rVV10": {"on_each_member's_sign": {"agree": 2, "disagree": 0}, "on_each_pair's_order": {"agree": 1, "disagree": 0}, "mean_difference": -0.035, "mean_absolute_difference_as_percent_of_the_mean_size": 15.6, "mean_absolute_difference_in_changes_between_members_as_percent_of_their_mean_size": 11.1}, "ωB97M-V against r²SCAN+rVV10": {"on_each_member's_sign": {"agree": 2, "disagree": 0}, "on_each_pair's_order": {"agree": 1, "disagree": 0}, "mean_difference": 0.005, "mean_absolute_difference_as_percent_of_the_mean_size": 2.2, "mean_absolute_difference_in_changes_between_members_as_percent_of_their_mean_size": 11.1}, "RPBE against r²SCAN+rVV10": {"on_each_member's_sign": {"agree": 2, "disagree": 0}, "on_each_pair's_order": {"agree": 1, "disagree": 0}, "mean_difference": -0.035, "mean_absolute_difference_as_percent_of_the_mean_size": 15.6, "mean_absolute_difference_in_changes_between_members_as_percent_of_their_mean_size": 11.1}}}, {"quantity": "the segregation energy from a deep layer to the lowest site in the second outermost layer of the atoms that it replaces, with any cover left in place, in eV", "methods_and_checks": ["Plane-wave PAW DFT on slabs in the DFT code, with no zero-point terms. The structures were relaxed with r²SCAN+rVV10, and any other method is a single point on those. This sort of step missed our check against measurements. Against 6 measured segregation enthalpies on Si(001) and Ge(001), r²SCAN+rVV10 was off by 0.29 eV on average (53% of their mean size), and too low in 4. On the same structures the error was 0.30 eV (53%) in HSE06-D3(BJ), 0.26 eV (47%) in rev-vdW-DF2, 0.28 eV (51%) in RPBE. Of 9 differences over 0.3 eV between those cases, r²SCAN+rVV10 had the right sign in 8, and was off by 0.39 eV (72%) on average. The references are all one laboratory's, from growth that may not have reached equilibrium, and no compound was checked. RPBE has no dispersion term, so can put a state that dispersion binds, as it does a large adsorbed molecule, far too high. The methods' agreement is therefore also counted without it. "], "members": [{"member": "GaP", "r²SCAN+rVV10": -0.17, "HSE06-D3(BJ)": -0.17, "rev-vdW-DF2": -0.16, "RPBE": -0.16, "ωB97M-V": -0.17}, {"member": "InP", "r²SCAN+rVV10": -0.15, "HSE06-D3(BJ)": -0.15, "rev-vdW-DF2": -0.14, "RPBE": -0.14, "ωB97M-V": -0.15}], "agreement": {"margin": 0.03, "all methods but RPBE": {"on_each_member's_sign": {"agree": 2, "disagree": 0}, "on_each_pair's_order": {"agree": 0, "disagree": 0, "too_close_to_tell": 1}}, "all methods": {"on_each_member's_sign": {"agree": 2, "disagree": 0}, "on_each_pair's_order": {"agree": 0, "disagree": 0, "too_close_to_tell": 1}}, "HSE06-D3(BJ) against r²SCAN+rVV10": {"on_each_member's_sign": {"agree": 2, "disagree": 0}, "on_each_pair's_order": {"agree": 0, "disagree": 0, "too_close_to_tell": 1}, "mean_difference": 0.0, "mean_absolute_difference_as_percent_of_the_mean_size": 0.0, "mean_absolute_difference_in_changes_between_members_as_percent_of_their_mean_size": null}, "rev-vdW-DF2 against r²SCAN+rVV10": {"on_each_member's_sign": {"agree": 2, "disagree": 0}, "on_each_pair's_order": {"agree": 0, "disagree": 0, "too_close_to_tell": 1}, "mean_difference": 0.01, "mean_absolute_difference_as_percent_of_the_mean_size": 6.2, "mean_absolute_difference_in_changes_between_members_as_percent_of_their_mean_size": null}, "ωB97M-V against r²SCAN+rVV10": {"on_each_member's_sign": {"agree": 2, "disagree": 0}, "on_each_pair's_order": {"agree": 0, "disagree": 0, "too_close_to_tell": 1}, "mean_difference": 0.0, "mean_absolute_difference_as_percent_of_the_mean_size": 0.0, "mean_absolute_difference_in_changes_between_members_as_percent_of_their_mean_size": null}, "RPBE against r²SCAN+rVV10": {"on_each_member's_sign": {"agree": 2, "disagree": 0}, "on_each_pair's_order": {"agree": 0, "disagree": 0, "too_close_to_tell": 1}, "mean_difference": 0.01, "mean_absolute_difference_as_percent_of_the_mean_size": 6.2, "mean_absolute_difference_in_changes_between_members_as_percent_of_their_mean_size": null}}}]}